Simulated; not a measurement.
{"formula": "LaY4Sc2", "space_group": "P1", "property": "orbital make-up of the electronic states", "method": {"name": "r²SCAN, with Löwdin's projections of the states", "program": "our DFT code", "known_error": "In our tests on 61 crystals, our DFT code and VASP agreed within 0.05 eV on a centre and 1 point on a share nine times in ten, but another choice of orbitals often changes a share by 10 to 60% of itself, and typically moves a centre by 0.1 eV, or by 0.3 for an early metal's d and 0.7 for a metal's p."}, "notes": ["Our DFT code projects the states on free atoms' orbitals, made orthogonal by Löwdin's method, and our own script averages over energy, so counts and shares are approximate.", "A shell's centre is the mean energy of the middle 80% of its filled states, over all its element's atoms, and its marks are the means around their 10% and 90% points. Its count includes its share of the bonds, so a formally empty shell has one too.", "Energies are from the Fermi level, and states are counted down to −12 eV, or −17 for La 5d, Y 4d and Sc 3d. A shell may have gaps between its marks, so its centre is a mean and needn't be a level. Weight in a distant band can pull a mark far out, and the centre too.", "Densities of states are of both spins, and are converged to about 5%, except beside narrow peaks and in dips. Those at the Fermi level are averaged over about 0.1 eV, so beside a steep edge they take in its tail.", "The rest of the states lies in shells that aren't named, such as most elements' outer s, or in no orbital, as between the atoms. Most metals' empty p shells aren't projected on, so their neighbours' counts and shares take in part of that weight.", "The d shells of La, Y and Sc are wide enough to take in part of the neighbours' states, so their weight in the filled states and at the Fermi level can be too high.", "The f shell of La is empty in the free atom, so its count is mixed in from other states, and its weight in the filled states and at the Fermi level depends much on the projection."], "caution": "The crystal's structure or ground state is in some doubt; see the notes after the results.", "structure": {"cell": {"a": 6.992, "b": 8.552, "c": 8.785, "alpha": 115.63, "beta": 100.18, "gamma": 101.2}, "sites": [["La", "1a", 0, 0, 0], ["La", "1a", 0.2907, 0.6814, 0.5657], ["Y", "1a", 0.0126, 0.8357, 0.307], ["Y", "1a", 0.1119, 0.5617, 0.9072], ["Y", "1a", 0.3902, 0.4144, 0.1625], ["Y", "1a", 0.4074, 0.238, 0.4451], ["Y", "1a", 0.5077, 0.0085, 0.0341], ["Y", "1a", 0.6107, 0.5655, 0.8956], ["Y", "1a", 0.7007, 0.116, 0.7213], ["Y", "1a", 0.9052, 0.2523, 0.4425], ["Sc", "1a", 0.2105, 0.1397, 0.7296], ["Sc", "1a", 0.5179, 0.8322, 0.2983], ["Sc", "1a", 0.7821, 0.6673, 0.5434], ["Sc", "1a", 0.8796, 0.4118, 0.159]], "relaxed_in": "r²SCAN", "starting_structure": "a calculated one from the Alexandria database"}, "values": {"filled_shells": {"La 5d": {"electrons_per_atom": 2.6, "centre_eV": -1.04, "lower_mark_eV": -2.1, "upper_mark_eV": -0.3}, "La 4f": {"electrons_per_atom": 0.1, "centre_eV": -0.51, "lower_mark_eV": -1.3, "upper_mark_eV": -0.1}, "Y 4d": {"electrons_per_atom": 2.1, "centre_eV": -0.91, "lower_mark_eV": -2.0, "upper_mark_eV": -0.2}, "Sc 3d": {"electrons_per_atom": 1.7, "centre_eV": -0.75, "lower_mark_eV": -1.7, "upper_mark_eV": -0.1}}, "states_at_the_fermi_level_per_eV_per_atom": 1.11, "mean_states_per_eV_per_atom_in_ranges_from_the_fermi_level": {"−1.5 to 0 eV": 1.27, "−0.3 to 0 eV": 1.28, "0 to 0.3 eV": 1.18, "0 to 1.5 eV": 1.57}, "shares_at_the_fermi_level_percent": {"Y 4d": 48, "Sc 3d": 27, "La 5d": 11, "La 4f": 1, "the rest": 13}, "states_at_the_fermi_level_per_eV_per_atom_of_its_element": {"La 5d": 0.84, "La 4f": 0.11, "Y 4d": 0.93, "Sc 3d": 1.06}}, "ground_state": {"method": "r²SCAN", "program": "our DFT code", "energy_above_hull_meV_per_atom": 82, "magnetic_order": "antiferromagnetic", "kind_of_order_is_decided_in_this_method": false}, "notes_on_the_results": {"notes": ["Within 1.5 eV of the Fermi level the density of states, per eV and atom and averaged over about 0.1 eV, is highest (2.07) at the upper end of that range. Within 1.5 eV of the Fermi level it is lowest (0.91) at −1.40 eV.", "The remaining notes are on the crystal's structure and ground state.", "The magnetic order is undecided, since the lowest states are too close to rank with confidence. DFT often gives a metal weak moments that the real one lacks, so this one's may not be real."]}, "run_times": {"this_property": ["Our DFT code, r²SCAN single point with density of states, with its SCF unconverged (28 atoms, 60 k-points, 400-point k-mesh for the density of states, spin-polarised): 24 min on 16 vCPUs (AMD EPYC).", "Our DFT code, r²SCAN single point with density of states (28 atoms, 60 k-points, 400-point k-mesh for the density of states, spin-polarised): 24 min on 32 vCPUs (AMD EPYC).", "Together these used 19 vCPU-hours."]}}